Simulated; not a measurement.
{"formula": "Zn3P2", "space_group": "P4_2/nmc", "property": "relaxed structure and ground state", "method": {"name": "vdW-DF2", "program": "VASP 6.6.1", "in_general": "The crystal is relaxed with density functional theory in VASP, a plane-wave PAW code, using vdW-DF2, a nonlocal van der Waals functional, with spin. DFT starts from a learned potential's guess (PET-MAD or PET-OMat) where that lies near the starting structure, and from the starting structure too where the guess goes far. A few collinear magnetic orders are tried wherever a moment survives, and the relaxation keeps the starting symmetry unless such an order lowers it. All this is at 0 K, for perfectly ordered crystals, without zero-point energy, spin–orbit coupling or a Hubbard U. VASP gives the energies, forces and stresses, and our own optimiser moves the atoms and the cell, with the stress corrected for the finite cutoff."}, "structure": {"origin_choice": 2, "cell": {"a": 8.396, "c": 12.106}, "sites": [["Zn", "8g", 0.25, 0.0459, 0.1481], ["Zn", "8g", 0.25, 0.5031, 0.4236], ["Zn", "8g", 0.25, 0.5434, 0.845], ["P", "4c", 0.75, 0.25, 0.0163], ["P", "4d", 0.25, 0.25, 0.5085], ["P", "8f", 0.0061, 0.9939, 0.25]], "relaxed_in": "vdW-DF2", "starting_structure": "a measured one from the Crystallography Open Database", "before_relaxation": {"space_group": "P4_2/nmc", "origin_choice": 2, "cell": {"a": 8.078, "c": 11.397}, "sites": [["Zn", "8g", 0.25, 0.0325, 0.1334], ["Zn", "8g", 0.25, 0.5033, 0.3962], ["Zn", "8g", 0.25, 0.5324, 0.8568], ["P", "4c", 0.75, 0.25, 0.0029], ["P", "4d", 0.25, 0.25, 0.4943], ["P", "8f", 0.0043, 0.9957, 0.25]]}}, "values": {"volume_Å3_per_atom": 21.33, "density_g_per_cm3": 4.02, "formation_energy_eV_per_atom": -0.244, "band_gap_eV": 0.5, "least_direct_gap_eV": 0.5, "magnetic_order": "none"}, "measured": ["Measured at an unlisted temperature: a = 8.078 Å and c = 11.397 Å (Zhurnal Strukturnoi Khimii 45, 889, 2004; COD 1539991). The relaxed volume is 14.8% larger. In the measured cell, the relaxed fractional coordinates put the farthest atom 0.31 Å from its measured place."], "notes_on_the_results": {"notes": ["Relaxed Zn₃P₂: space group P4_2/nmc, 40 atoms in the primitive cell, 21.33 Å³ per atom, 4.02 g/cm³", "Neighbours: Zn1 has 4 P (1 at 2.41, 2 at 2.43 and 1 at 3.18 Å) [ZnP₄, with angles of 97, 100, 115 and 119°]. Zn2 has 4 P (2 at 2.36 and 2 at 2.93 Å, the nearest two 126° apart) [ZnP₄ tetrahedron, uneven bonds, angles 88 to 126°]. Zn3 has 4 P (1 at 2.41, 2 at 2.47 and 1 at 3.16 Å) [ZnP₄ tetrahedron, uneven bonds, angles 97 to 121°]. P1 has 6 Zn (2 at 2.36, 2 at 2.41 and 2 at 3.18 Å). P2 has 6 Zn (2 at 2.36, 2 at 2.41 and 2 at 3.16 Å). P3 has 6 Zn (2 at 2.43, 2 at 2.47 and 2 at 2.93 Å). The shortest Zn–Zn distance is 3.35 Å.", "The strongest bonds, judged by their lengths, form layers, and the shortest contact between those is Zn–P at 2.93 Å. The longer bonds between the layers would make it count as three-dimensional if all were about 0.1 Å shorter, so calling it layered says little about how firmly the layers hold.", "Formation energy: −0.244 eV per atom, from hcp Zn (space group P6_3/mmc) and black P (space group Cmce; measured enthalpies usually start from red P or else from white P, which lies higher).", "Magnetism: no moments survive from a start with parallel spins.", "Band gap (vdW-DF2): 0.50 eV, direct, at Γ."]}, "run_times": {"this_calculation": ["The learned potential PET-MAD, first guess at the structure, which DFT may not use (40 atoms): 10 s on 4 vCPUs (AMD EPYC).", "VASP, vdW-DF2 single point, 2 runs (40 atoms): 2.1 min (8 k-points, spin-polarised, light settings) and 6.1 min (32 k-points) on 32 vCPUs (AMD EPYC).", "The learned potential PET-OMat, finite-difference Hessian to precondition DFT's relaxation, 3 runs (40 atoms): 10 to 12 s each on 4 vCPUs (Intel Xeon), summing to 33 s.", "VASP, vdW-DF2 relaxation, 3 runs (40 atoms): from 16 min (36 k-points, 3 steps) to 29 min (36 k-points, 7 steps) on 32 vCPUs (AMD EPYC), summing to 69 min.", "VASP, vdW-DF2 single point with band energies (40 atoms, 36 k-points, bands at 45 k-points): 17 min on 32 vCPUs (AMD EPYC).", "Together these used 50 vCPU-hours."]}}